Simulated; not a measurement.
{"formula": "Y3MnTe", "space_group": "P2_1/m", "property": "magnetic ground state among collinear orders", "method": {"name": "r²SCAN+rVV10", "program": "dft", "known_error": "On metals of V to Ni other than oxides and halides in our tests, it told rightly whether a magnet has a net moment or is an antiferromagnet in 82 of 96, made strong magnets' net moments 14% too large on average, and gave moments to 13 of 22 that have no magnetic order. Its competing phases and elements may have used any of our builds. Put on one zero, their energies agreed within 0.13 meV per atom in nine of ten, but about one magnetic run in fifty ended in another state."}, "notes": ["The moments are spins alone, and a site's is that within a sphere whose radius is about 0.4 of its atom's shortest bond.", "A label such as Y1 counts that element's sites, in the structure's order.", "The values with spin–orbit coupling rest on a further run, with no atom moved and the spins started along c. All the others leave it out.", "Plain r²SCAN's moments in the antiferromagnetic metals that we tested were about right where the measured ones are large, but 1 to 2 μB too high where those are about 2 μB or less. Plain r²SCAN also gives moments, small or large, to many metals that have no magnetic order."], "caution": "Some of these results are doubtful; see the notes after them.", "structure": {"cell": {"a": 8.588, "b": 3.914, "c": 8.521, "beta": 108.85}, "sites": [["Y", "2e", 0.0767, 0.25, 0.2191], ["Y", "2e", 0.3191, 0.25, 0.9215], ["Y", "2e", 0.6601, 0.25, 0.4147], ["Mn", "2e", 0.0634, 0.25, 0.5827], ["Te", "2e", 0.6264, 0.25, 0.7744]], "relaxed_in": "r²SCAN+rVV10", "starting_structure": "a calculated one from the Alexandria database"}, "values": {"magnetic_order": "antiferromagnetic", "kind_of_order_is_decided_in_this_method": true, "net_moment_μB_per_formula_unit": 0.0, "site_moments_μB": {"Y1": [0.05, -0.05], "Y2": [0.22, -0.22], "Y3": [0.19, -0.19], "Mn": [3.54, -3.54]}, "with_spin_orbit": {"sizes_of_spin_moments_μB": {"Y": {"from": 0.06, "to": 0.23}, "Mn": 3.53}}, "without_it_on_the_same_k_points": {"sizes_of_spin_moments_μB": {"Y": {"from": 0.06, "to": 0.23}, "Mn": 3.54}}, "list_of_orders": [{"order": "the ground state's order (spins opposed in all of the Mn–Mn pairs at 2.45 Å, none at 7.78 Å and all at 8.30 Å)", "energy_meV_per_magnetic_atom": -214}, {"order": "spins opposed in all of the Mn–Mn pairs at 2.45 Å, none at 7.78 Å and none at 8.30 Å", "energy_meV_per_magnetic_atom": -208}, {"order": "spins opposed in all of the Mn–Mn pairs at 2.45 Å, all at 7.78 Å and all at 8.30 Å", "energy_meV_per_magnetic_atom": -204}, {"order": "spins opposed in half of the Mn–Mn pairs at 2.45 Å, half at 7.78 Å and half at 8.30 Å", "energy_meV_per_magnetic_atom": -6.6}, {"order": "parallel spins", "energy_meV_per_magnetic_atom": 0}]}, "ground_state": {"method": "r²SCAN+rVV10", "program": "dft", "energy_above_hull_meV_per_atom": 38}, "notes_on_the_results": {"notes": ["By their coarse meshes of k-points, the list's energies can be several meV off.", "Spins are opposed in all of the Mn–Mn pairs at 2.45 Å. The spins form (001) layers 1.3 to 6.7 Å apart, two up and two down.", "This is the lowest state found from 22 collinear starts. The list's distances and energies, per Mn, are from rougher runs with fewer k-points, on one structure close to the final one. With the two compared states relaxed and with the full k-points, this state lies 150 meV per Mn below parallel spins. The list leaves out further states, from −4.7 up."]}}